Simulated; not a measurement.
{"formula": "Sc4Co3Au", "space_group": "P4/mmm", "property": "Bader charges", "method": {"name": "r²SCAN, with Bader's analysis of the density", "program": "our DFT code", "known_error": "In our tests on over 100 crystals, our DFT code's and VASP's mean charges of an element differed by 0.01 e in the median, and by about 0.3 e at most, in perchlorates, where our DFT code's match a calculation with all the electrons."}, "notes": ["Sites are numbered by element in the order of the structure's list, and are given only where an element's atoms differ by 0.05 e or more.", "A Bader charge is not an oxidation state: in a salt it's usually smaller, and in an alloy it also counts how the atoms share the space.", "Our own script averages the atoms' charges, and gives any maximum of the density on a bond between two like atoms of a non-metal or metalloid to those atoms.", "Electrons between the atoms, as in an electride, count as an atom's unless the density has a maximum there.", "The values leave out spin–orbit coupling.", "The remaining notes are on the crystal's structure and ground state.", "r²SCAN puts the magnetic metals Cr, Fe and Co too low in energy beside many of their compounds, so one that has been made can seem unstable, most of all where that element is among its competing phases.", "r²SCAN can give a metal moments that are too large, or that the real one lacks, and can choose the wrong order."], "caution": "The crystal's structure or ground state is in some doubt; see the notes after the results.", "values": {"mean_charges_e": {"Sc": 1.47, "Co": -1.47, "Au": -1.47}, "charges_of_unlike_sites_e": {"Sc1": 1.44, "Sc2": 1.5}, "mean_basin_volumes_Å3": {"Sc": 10.9, "Co": 20.9, "Au": 26.1}}, "structure": {"cell": {"a": 3.179, "c": 13.097}, "sites": [["Sc", "2g", 0, 0, 0.1189], ["Sc", "2g", 0, 0, 0.3569], ["Co", "1c", 0.5, 0.5, 0], ["Co", "2h", 0.5, 0.5, 0.2434], ["Au", "1d", 0.5, 0.5, 0.5]], "relaxed_in": "r²SCAN", "starting_structure": "a guess, made by putting other elements into another crystal's structure, and relaxing or resizing it with learned potentials"}, "ground_state": {"method": "r²SCAN", "program": "our DFT code", "energy_above_hull_meV_per_atom": 2, "magnetic_order": "antiferromagnetic", "kind_of_order_is_decided_in_this_method": false}, "notes_on_the_results": {"notes": ["The remaining notes are on the crystal's structure and ground state.", "The magnetic order is undecided, since the lowest states are too close to rank with confidence.", "Against the structure on which the magnetic orders were first compared, the lowest one's relaxation strains the crystal by up to 1.9%."]}, "run_times": {"this_property": ["Our DFT code, r²SCAN single point with Bader charges (16 atoms, 338 k-points, spin-polarised): 22 s on 16 vCPUs (AMD EPYC)."]}}